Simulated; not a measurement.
{"formula": "Sr2PtCuAl4", "space_group": "Amm2", "property": "relaxed structure and formation energy", "method": {"name": "r²SCAN", "program": "dft", "known_error": "On alloys and other crystals with few anions or none in our tests, it missed measured formation enthalpies by 0.05 eV per atom and volumes by 1.5% on average. Its competing phases and elements may have used any of our builds. Put on one zero, their energies agreed within 0.13 meV per atom in nine of ten, but about one magnetic run in fifty ended in another state."}, "notes": ["A learned potential took the relaxation's first steps, and DFT finished it. No distortion of lower symmetry was looked for, except any that an order of spins or orbitals brings, so the crystal may be unstable against one.", "The values with spin–orbit coupling rest on a further run, with no atom moved. All the others leave it out.", "The hull is built from a list of measured and predicted phases of these elements, in the same method. Most of those were relaxed by a learned potential and then loosely by DFT, which in a few left the potential's cell as it was.", "In our tests the cohesive energies of 22 transition metals missed by 0.4 eV per atom on average, and a compound carries its elements' errors in proportion.", "The states at the Fermi level are averaged over about 0.1 eV.", "A label such as Sr1 counts that element's sites, in the structure's order.", "The formation energy is relative to fcc Sr (ferromagnetic in r²SCAN, unlike the real metal; the moments lower that metal by about 8 meV per Sr atom), fcc Pt, fcc Cu and fcc Al.", "Our list of phases has no other structure of this formula, so none was compared."], "values": {"formation_energy_eV_per_atom": -0.6, "energy_above_hull_meV_per_atom": 8, "cohesive_energy_eV_per_atom": 4.04, "band_gap_eV": 0.0, "states_at_fermi_level_per_eV_per_atom": 0.46, "unenhanced_sommerfeld_coefficient_mJ_per_K2_per_mol_of_atoms": 1.07, "density_g_per_cm3": 5.12, "volume_Å3_per_atom": 21.96, "magnetic_order": "none", "formation_energy_with_spin_orbit_eV_per_atom": -0.596, "band_gap_with_spin_orbit_eV": 0.0, "states_at_fermi_level_with_spin_orbit_per_eV_per_atom": 0.45, "dimensions_of_bonding": 3, "is_polar": true, "nearest_neighbours_Å": {"Cu–Al": 2.49, "Pt–Al": 2.55, "Sr–Pt": 3.13, "Sr–Cu": 3.15}, "neighbours": {"Sr1": "3 Pt (1 at 3.13 and 2 at 3.38 Å), 10 Al (2 at 3.43, 4 at 3.45 and 4 at 3.64 Å) and 2 Sr at 3.79 Å", "Sr2": "3 Cu (1 at 3.15 and 2 at 3.36 Å), 10 Al (4 at 3.44, 2 at 3.45 and 4 at 3.60 Å) and 2 Sr at 3.79 Å", "Pt": "6 Al (2 at 2.55 and 4 at 2.56 Å) and 3 Sr (1 at 3.13 and 2 at 3.38 Å)", "Cu": "6 Al (2 at 2.49 and 4 at 2.55 Å) and 3 Sr (1 at 3.15 and 2 at 3.36 Å)", "Al1": "1 Cu at 2.49 Å, 2 Pt at 2.56 Å, 3 Al (1 at 2.78 and 2 at 2.79 Å) and 5 Sr (1 at 3.43, 2 at 3.44 and 2 at 3.64 Å)", "Al2": "2 Cu at 2.55 Å, 1 Pt at 2.55 Å, 3 Al (1 at 2.70 and 2 at 2.79 Å) and 5 Sr (3 at 3.45 and 2 at 3.60 Å)"}, "lowest_mixture_of_other_formulas": [{"formula": "SrCuAl2", "space_group": "Cmcm", "share_of_atoms": 0.5, "formation_energy_eV_per_atom": -0.327, "structure_is_by_analogy": true}, {"formula": "SrPtAl2", "space_group": "Cmcm", "share_of_atoms": 0.5, "formation_energy_eV_per_atom": -0.888, "structure_is_by_analogy": true}], "energy_above_that_mixture_meV_per_atom": 8}, "structure": {"cell": {"a": 7.266, "b": 4.184, "c": 11.554}, "sites": [["Sr", "2a", 0, 0, 0], ["Sr", "2b", 0.5, 0, 0.0943], ["Pt", "2a", 0, 0, 0.2707], ["Cu", "2b", 0.5, 0, 0.8219], ["Al", "4c", 0.191, 0, 0.7284], ["Al", "4c", 0.3142, 0, 0.3688]], "relaxed_in": "r²SCAN", "before_relaxation": {"source": "a calculated one from the Open Quantum Materials Database", "space_group": "Amm2", "cell": {"a": 7.306, "b": 4.201, "c": 11.455}, "sites": [["Sr", "2a", 0, 0, 0], ["Sr", "2b", 0.5, 0, 0.0971], ["Pt", "2a", 0, 0, 0.2721], ["Cu", "2b", 0.5, 0, 0.8235], ["Al", "4c", 0.1917, 0, 0.7265], ["Al", "4c", 0.3132, 0, 0.3738]]}}, "notes_on_the_results": {"notes": ["No moments survive from a start with parallel spins."]}, "run_times": {"relaxation_and_ground_state": ["The learned potential PET-MAD, first guess at the structure, which DFT may not use (8 atoms): 8 s on 4 vCPUs (AMD EPYC).", "r²SCAN single point, 4 runs (8 atoms): from 13 s (192 k-points, light settings) to 31 s (540 k-points) on 4 vCPUs (AMD EPYC), summing to 82 s.", "r²SCAN relaxation (8 atoms, 240 k-points, 5 steps): 14 s on 16 vCPUs (AMD EPYC).", "r²SCAN single point with band energies (8 atoms, 240 k-points, bands at 244 k-points): 12 s on 16 vCPUs (AMD EPYC).", "r²SCAN single point with density of states (8 atoms, 108 k-points, 864-point k-mesh for the density of states): 13 s on 4 vCPUs (AMD EPYC).", "r²SCAN+SOC single point with density of states (8 atoms, 108 k-points, 864-point k-mesh for the density of states): 24 s on 16 vCPUs (AMD EPYC).", "Together these used 20 vCPU-minutes."]}}